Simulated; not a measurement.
{"formula": "Y3Al5O12", "space_group": "Ia-3d", "property": "doping limits", "method": {"name": "r²SCAN supercells of the charged native defects, at one k-point, corrected for their size, and set against HSE06's band edges, with the energies of some that come near setting a limit from a larger supercell of 160 atoms", "program": "VASP 6.6.1, with our DFT code for the band edges and the permittivity, and pydefect 0.10.1 for the correction", "known_error": "Where two crystals' limits differed by 0.75 eV or more, the one with the lower value had reached the higher measured carrier density in 26 of 26 p-type pairs, mostly against three oxides, and 36 of 47 n-type ones, and in wide gaps the limits can be too hopeful by 0.7 eV or more."}, "notes": ["The limits are from vacancies of Y, Al and O; interstitial Y, Al and O; the antisites O on Y, O on Al, Y on O and Al on O. Net charges are in brackets, with any spin. With its electrons paired, each is taken at its usual charges, or, if it has none, at growing charges of both signs, up to one that is too great for it, and beyond 4 only as far as its ions' full charges lead. Unpaired electrons are tried where one of those states has a level for them. A listed state needn't be the defect's stable one anywhere in the gap, and at a high charge may include carriers that the host traps beside it. The supercell has 80 atoms, and its images lie 10.4 Å apart. There, at one mean-value k-point, away from Γ, VASP relaxed 90 defect structures with PBEsol, and then, with r²SCAN, each defect's best at each charge that it held. A relaxation stops, often at its first step in the second functional, once it is predicted to gain under 4 meV more in the first or 8 meV in the second, and that gain is counted. One that runs out of steps may have up to 50 meV left. The size correction (after Kumagai and Oba) uses a static permittivity of 11.1.", "A limit is the Fermi level at which the first of these native defects costs nothing, and says nothing of whether a dopant dissolves or is shallow.", "The remaining notes are on the crystal's structure and ground state.", "The gap in r²SCAN is typically 20 to 30% too narrow, by our tests."], "caution": "Some of these results are doubtful; see the notes after them.", "values": {"host_band_gap_eV": 6.25, "p_type_limit_above_valence_band_eV": 0.84, "n_type_limit_below_conduction_band_eV": -0.16, "growth_for_these_limits": "the best for each doping", "are_only_lower_bounds": true}, "structure": {"cell": {"a": 12.01}, "sites": [["Y", "24c", 0.125, 0, 0.25], ["Al", "16a", 0, 0, 0], ["Al", "24d", 0.375, 0, 0.25], ["O", "96h", 0.0307, 0.0504, 0.6489]], "relaxed_in": "r²SCAN", "starting_structure": "a measured one from the Crystallography Open Database"}, "ground_state": {"method": "r²SCAN", "program": "our DFT code", "energy_above_hull_meV_per_atom": 0, "magnetic_order": "none"}, "notes_on_the_results": {"notes": ["Aligned by the mean electrostatic potential, HSE06's valence-band top lies 0.84 eV below r²SCAN's, and its conduction-band bottom 0.31 eV above r²SCAN's, whose gap is 5.11 eV with the supercell's settings. The chemical potentials are bounded by the crystal's competing phases, calculated in our DFT code with r²SCAN at 0 K, and by O₂ at 1000 K and 1 bar, with free energies from CODATA and the NIST-JANAF tables. Any lower form of its own formula is ignored.", "With r²SCAN, VASP also relaxed the defects that come within 0.2 eV of setting a limit in a larger supercell, of 160 atoms whose images lie 12.0 Å apart, and corrected them likewise. That changed their energies by −0.12 eV for the O vacancy (2+), −0.12 eV for interstitial Al (3+), −0.12 eV for the Y vacancy (3−) and −0.05 eV for the Al vacancy (3−). The results include those changes, while the structures and the other defects' energies are the first cell's. The first cell alone gave a p-type limit of 0.78 eV and an n-type limit of −0.19 eV. In our tests, doubling the cell once more moved such defects' pinning levels by 0.03 eV on average, either way, and by 0.16 at most.", "p-type limit: 0.84 eV, counted from the valence-band top into the gap. With the Fermi level there, the O vacancy (2+) costs nothing. This is in the growth that favours p-type doping most, with chemical potentials, counted from the elements at 0 K, of −8.41 eV for Y, −6.62 eV for Al and −1.10 eV for O, in equilibrium with O₂ gas at 1000 K and 1 bar and solid Al₂O₃ from the Materials Project.", "In that growth, with the Fermi level at the valence-band top, the formation energies, in the order in which the donors would pin it, are −1.69 eV for the O vacancy (2+), −1.89 eV for interstitial Al (3+), −2.29 eV for Al on O (5+), −1.27 eV for Y on O (5+), 0.38 eV for Al on O (4+, spin 1/2), 1.56 eV for Y on O (4+, spin 1/2), 1.33 eV for interstitial Y (3+), 3.73 eV for Al on O (3+), 3.85 eV for O on Al (3+), 5.47 eV for Y on O (3+), 1.87 eV for the O vacancy (+, spin 1/2), 4.07 eV for O on Al (2+, spin 1/2), 6.23 eV for interstitial Y (2+, spin 1/2), 6.39 eV for O on Y (2+, spin 3/2), 8.24 eV for Al on O (2+, spin 1/2), 10.29 eV for Y on O (2+, spin 1/2), 5.36 eV for O on Al (+), 7.02 eV for O on Y (+, spin 1), 13.25 eV for Al on O (+) and 16.44 eV for Y on O (+). Around the O vacancy (2+), one Al atom nearby moves 1.0 Å away from the site, and then has 4 O at 1.71 to 2.00 Å.", "n-type limit: −0.16 eV, counted from the conduction-band bottom into the gap, and so inside the band. Only with the Fermi level there would the Y vacancy (3−) and the Al vacancy (3−) cost nothing. In a gap this wide, the error in that edge leaves it open whether n-type doping is hindered. This is in the growth that favours n-type doping most, with chemical potentials, counted from the elements at 0 K, of −1.40 eV for Y, −0.17 eV for Al and −5.54 eV for O, in equilibrium with solid YAl₂ from the Materials Project.", "In that growth, with the Fermi level at the conduction-band bottom, the formation energies, in the order in which the acceptors would pin it, are 0.49 eV for the Y vacancy (3−), 0.49 eV for the Al vacancy (3−), 4.42 eV for O on Y (5−), 2.21 eV for interstitial O (2−), 6.26 eV for O on Al (5−), 6.15 eV for O on Y (4−, spin 1/2), 8.05 eV for O on Al (4−, spin 1/2), 4.22 eV for the Al vacancy (2−, spin 1/2), 4.47 eV for the Y vacancy (2−, spin 1/2), 7.84 eV for Al on O (3−), 7.94 eV for O on Al (3−), 8.27 eV for O on Y (3−), 7.46 eV for Al on O (2−, spin 1/2), 10.52 eV for O on Al (2−, spin 1/2), 5.30 eV for interstitial O (−, spin 1/2), 10.96 eV for O on Y (2−, spin 1/2), 7.43 eV for Al on O (−), 13.94 eV for O on Al (−) and 15.03 eV for O on Y (−). Where a defect costs more at a greater charge, by these energies it never takes that charge with the Fermi level in the gap. For a lower form of O on Al (5−) there is only a rough estimate from PBEsol, by which it would pin the Fermi level later. Around the Y vacancy (3−), its 8 nearest O (at first 2.31 to 2.44 Å away) move about 0.15 Å outwards.", "HSE06 often falls short in a gap this wide. DD-RSH-CAM, a hybrid whose exact exchange follows the crystal's screening in r²SCAN, puts the band edges 8.1 eV apart, by our DFT code and without spin–orbit coupling. In oxides that is often 0.5 eV or more too wide. With its edges in place of HSE06's, the same defects would give a p-type limit of 2.10 eV and an n-type limit of 0.43 eV. In our tests on four oxides and nitrides, published n-type limits lay within about 0.2 eV of DD-RSH-CAM's, and three p-type ones between the two hybrids'.", "O on Y (3+) is left out, since it doesn't hold that charge here, and takes electrons from the valence band or from distant atoms. Y on O (−) is left out, since it doesn't hold that charge here, and gives electrons to the conduction band or to distant atoms. Whether a defect holds a charge was tested only in PBEsol or r²SCAN, so a state that is left out might be held with the Fermi level between r²SCAN's band edge and HSE06's. The n-type limit lies beyond r²SCAN's own band edge, so such a state could pin the Fermi level sooner.", "A self-trapped electron in the perfect crystal, which isn't counted here, costs nothing with the Fermi level perhaps 0.25 eV below the conduction-band bottom, so by this method it pins the Fermi level there first."]}, "run_times": {"this_property": ["Our DFT code, r²SCAN single point (80 atoms, 3×3×3 k-mesh): 9 s on 16 vCPUs (AMD EPYC).", "Our DFT code, HSE06 single point with band energies (80 atoms, 2×2×2 k-mesh, bands at 1 k-point): 2.5 min on 32 vCPUs (AMD EPYC).", "Our DFT code, r²SCAN single point with band energies (80 atoms, 3×3×3 k-mesh, bands at 4 k-points): 14 s on 16 vCPUs (AMD EPYC).", "Our DFT code, r²SCAN DFPT Γ-point phonons, permittivity and Born charges with their ground state (80 atoms, 3×3×3 k-mesh, further k-points of its own for the field's response): 4.8 min on 16 vCPUs (AMD EPYC).", "pydefect, finite-size charge corrections, 136 runs: 2 to 3 s each on 4 vCPUs, summing to 4.8 min.", "Our DFT code, r²SCAN DFPT permittivity and Born charges with their ground state (80 atoms, 3×3×3 k-mesh, further k-points of its own for the field's response): 52 s on 16 vCPUs (Intel Xeon).", "Our DFT code, RPA@r²SCAN dielectric matrix at one q-point with its ground state (80 atoms, 1 k-point, 3,614 empty bands, 100 eV screening cutoff): 3.1 min on 16 vCPUs (AMD EPYC).", "Our DFT code, DD-RSH-CAM single point (80 atoms, 2×2×2 k-mesh): 2.1 min on 16 vCPUs (AMD EPYC).", "Our DFT code, DD-RSH-CAM's screened stand-in single point with band energies (80 atoms, 2×2×2 k-mesh, bands at 1 k-point): 2.2 min on 32 vCPUs (AMD EPYC).", "Its runs, timed or not, include those on the perfect crystal, and any on an element, but not those behind its hull of competing phases."]}}